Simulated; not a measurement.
{"film": "amorphous In–Ga oxide (In:Ga = 1:2)", "defect": "an oxygen vacancy", "series": "Oxygen vacancies in amorphous In–Ga oxide (In:Ga = 1:2), from site to site", "method": "Plane-wave PAW DFT in our DFT code, at the one k-point (¼, ¼, ¼) and at the film's own fixed lattice. r²SCAN found the structures, with the middle of a smooth cutoff at 330 eV in the searches and then at 540 eV. HSE06, DD-PBE0 and HISS are single points at those structures, at 510 eV. DD-PBE0 has 1/ε∞ = 0.284 of exact exchange, by the film's calculated ε∞, and HISS is a double range-separated hybrid. An even number of electrons was relaxed without spin, and then tested for a lower magnetic state in r²SCAN, but in the hybrids only at saddles with a narrow gap. \"HSE06, relaxed\" is no single point, but has each structure converged again in HSE06. At each charge DFT relaxed starting structures about the site, and for a full shell that stayed there a learned potential proposed more. The lowest form at the site was taken, which needn't be the lowest in the cell. Where hops were searched, it then settled, step by step, into any lower minimum that it reaches with its electrons kept, either over less than 0.2 eV or, if that minimum is no hop away, by a way no higher than its lowest hop. Values are for the settled form unless they say otherwise. A vacancy lies at that O site of the perfect film which is left over when all O are matched to those by the least movement, so it can move while trapped electrons stay on some of the same metals. An ionised one often settles at another site, and its main level then includes that move. Annealing, which wasn't done, would let an ionised one find lower sites and the glass close up further about it, and so raise its levels. A formation energy has the Fermi level at the conduction edge, counts O from ½O₂ and H from ½H₂ at rest, and has Kumagai and Oba's correction for a charge's images. A level (q/q′) is the Fermi level at which those charges tie. Levels are counted from the same method's conduction edge in the perfect cell, with its atoms at rest, so a negative one is in the gap and a positive one in the band. That edge is at Γ, from a 2×2×2 mesh. Electrons that spread over more than a quarter of the atoms are the band's, and give no value. Atoms' shares and charges, lengths and harmonic wavenumbers are r²SCAN's. A free energy adds the ideal gas and three modes for each atom that comes or goes, and no other change in the film's vibrations or edges. To see whether the glass itself had relaxed, each full shell's form was undone, with any missing O put back in the best of up to 25 holes. A form one hop away wasn't, and may include such a gain. It's the end of one of the lowest few hops, and others may end lower. In, Ga and Zn count as bonded to O within 2.65, 2.35 and 2.5 Å, and to H within 2.45, 2.2 and 2.25. A bond to O is broken or made if it passes that by 0.15 Å on both sides. Coordinates are in Å from the O, the vacant site, the H or the middle of two H.", "film's_making": "The film is modelled by 8 cubic, periodic and stoichiometric cells of 180 atoms, with no surface and no hydrogen of their own. A learned potential cooled each from a melt, at 10 K/ps from 1,900 to 700 K, at no pressure. r²SCAN relaxed the cells to zero pressure, though a cube keeps a shear stress of about 1 GPa, and aged them: it put a vacancy (neutral, and +2) or a proton at each O, or a hydride beside each metal atom, relaxed, undid that and relaxed again, and kept any form that was over 0.04 eV lower with no O–O or metal–metal bond. A wider search can still find lower ones. A sputtered or ALD film isn't made so, and its structure may differ.", "known_errors": "At 34 sites r²SCAN's search was repeated with twice the effort and another seed. Of their 60 forms, 49 kept their energy within 0.05 eV. Seven came out lower, by up to 0.4 eV (about 30% of r²SCAN's gap), and four higher, by up to 0.75. Forms in five compositions were relaxed again in cells eight times as large, in r²SCAN at the lower cutoff and with no new search. Some bare vacancies then gave their electrons to the band, and fell by 0.4 to 1.5 eV (30% of r²SCAN's gap or more), so the small cell can hold forms that a film wouldn't. They were all three neutral ones whose filled level lay within 0.3 eV of the conduction edge, three of 13 from there to 0.7, and seven of nine at +1 within 0.6, but none of 13 deeper forms. With electrons kept at the defect, 39 levels moved by 0.05 eV (root mean square; 4% of that gap), and 81 formation energies by 0.06, but 20 others, in which more than five atoms move over 0.5 Å, by 0.18 (15%). At the same structures, 16 r²SCAN levels differed in VASP by 0.04 eV, and 40 formation energies by 0.07 (root mean squares; 3 and 5% of the gap). From each method's conduction edge, 29 levels lay on average 0.57 eV higher in r²SCAN than in the RPA with G₀W₀'s edge, and 0.40 higher in HSE06 (19 and 14% of G₀W₀'s gap). DD-PBE0's and HISS's differed from the RPA's by 2 and 5% of it (root mean squares), though their gaps are 17% wider. Where the ionised vacancy barely stays at its site, how far it settles depends on the search. ", "lab_check": "We found no measured thermodynamic level or formation energy of this defect in an amorphous film, so those and their trends with composition are unchecked. In crystalline ZnO, each method makes the vacancy deep, with no stable +1 charge, as is observed. Its filled level's depth there was 32% (1.0 eV) less than its absorption peak's energy in HSE06, which misses our bar of 0.8 eV, and 9 to 11% less in DD-PBE0 and HISS. With no bar set, 53 neutral vacancies' filled levels in amorphous InGaZnO₄ were compared with the mean optical depths of states in two sorts of transistor, which were put down to vacancies only by comparison with DFT. On average HSE06's were 17 and 31% too shallow, DD-PBE0's 36 and 13% too deep, and HISS's within 15%. HSE06's gap of amorphous InGaZnO₄ is 21% under measured ones, and DD-PBE0's and HISS's are 8 to 9% over.", "cell": {"atoms": "In24 Ga48 O108", "side_Å": 13.07, "film's_density_g/cm³": 5.82}, "site": "cell 6, site 160 (InGa3), an O that was chosen at random, apart from its cell's others", "that_O_in_the_perfect_film": {"its_metals_(and_how_many_O_each_has)": "Ga at 1.90 Å (4 O), Ga at 1.90 Å (4 O), Ga at 1.97 Å (5 O), In at 2.54 Å (6 O)", "Bader_charge_e": -1.32, "electron's_potential_energy_over_the_mean_at_O_eV": -0.65, "atoms_within_3.5_Å_xyz": "O 0.00 0.00 0.00; Ga -0.77 0.40 1.69; Ga -0.42 1.32 -1.31; Ga 1.96 -0.09 0.17; In -0.72 -2.17 -1.10; O 2.17 0.17 -1.63; O -1.26 -0.61 -2.36; O 1.97 1.14 1.57; O 0.08 -2.78 0.77; O 0.53 2.82 -0.52; O -2.25 1.63 -1.11; O -0.60 2.23 1.92; O 0.14 -0.55 2.97; O -2.49 -0.14 1.74; Ga 1.16 2.76 1.25; O 2.74 -1.59 0.87; O 1.14 -2.41 -1.99; O 0.14 1.57 -3.06"}, "cell's_gap_eV": {"r²SCAN": 1.98, "HSE06": 3.03, "DD-PBE0": 4.06, "HISS": 4.0, "HSE06, relaxed": 3.09}, "calculated_static_permittivity_in_the_correction": 12.8, "charges": [{"charge": "+2", "starting_structures": "30, of which 5 went to another place or bonding", "has_settled_at_another_O_site": {"its_metals_(and_how_many_O_each_has)": "Ga at 1.83 Å (5 O), Ga at 1.93 Å (5 O), In at 2.16 Å (6 O)", "Bader_charge_e": -1.32, "electron's_potential_energy_over_the_mean_at_O_eV": 0.15}, "from_the_chosen_site_Å": 2.72, "film's_change": {"furthest_move": "O by 2.49 Å", "move_over_0.5_Å": "2 O and 1 Ga", "bonds_broken": "1 In–O and 2 Ga–O", "bonds_made": "1 In–O and 3 Ga–O"}, "atoms_within_3.5_Å_xyz": "O 1.33 0.60 1.18; Ga -0.10 -0.18 2.01; O 1.01 -0.09 -2.02; Ga -0.05 -1.58 -1.73; In 2.12 1.08 -0.66; O -1.93 -0.03 1.57; O -0.86 -2.37 -0.24; O -1.86 1.20 -1.33; Ga -2.54 1.34 0.38; Ga -0.50 2.23 -2.08; O 0.61 -1.75 2.60; O 1.16 2.73 -1.44; O -1.56 2.78 1.10; O -1.50 -1.20 -2.84", "formation_energy_eV": {"r²SCAN": 3.51, "HSE06": 3.7, "DD-PBE0": 4.62, "HISS": 4.78, "HSE06, relaxed": 3.76}, "of_which_the_images'_correction_in_r²SCAN_eV": 0.42, "a_lower_form_one_hop_away": {"hop": "the vacancy moves", "barrier_in_r²SCAN_eV": 0.58, "formation_energy_eV": {"r²SCAN": 3.33, "HSE06": 3.59, "DD-PBE0": 4.53, "HISS": 4.78, "HSE06, relaxed": 3.66}}, "formation_energy_at_the_chosen_site,_before_it_settles_eV": {"r²SCAN": 4.33, "HSE06": 4.6, "DD-PBE0": 5.56, "HISS": 5.89, "HSE06, relaxed": 4.65}}, {"charge": "+1", "starting_structures": "9, of which 4 gave electrons to the conduction band", "trapped_electrons": {"of_the_highest_filled_level": "Ga with 3 O has 32% (and gains 0.49 e), Ga with 5 O has 10% (and gains 0.11 e)", "closest_of_those_metals": "Ga–Ga at 3.10 Å, against 3.15 in the perfect film"}, "film's_change": {"furthest_move": "Ga by 0.86 Å", "move_over_0.5_Å": "2 Ga, 6 O and 1 In", "bonds_broken": "3 In–O and 3 Ga–O", "bonds_made": "3 In–O and 5 Ga–O"}, "trapped_electrons'_Kohn–Sham_level_eV": {"r²SCAN": -0.6, "HSE06": -1.14, "DD-PBE0": -2.07, "HISS": -1.76, "HSE06, relaxed": -1.18}, "formation_energy_eV": {"r²SCAN": 5.08, "HSE06": 5.23, "DD-PBE0": 5.79, "HISS": 6.25, "HSE06, relaxed": 5.26}, "of_which_the_images'_correction_in_r²SCAN_eV": 0.08}, {"charge": "0", "starting_structures": "34, of which 2 gave electrons to the conduction band", "trapped_electrons": {"of_the_highest_filled_level": "Ga with 3 O has 21% (and gains 0.63 e), Ga with 4 O has 18% (and gains 0.55 e)", "closest_of_those_metals": "Ga–Ga at 2.64 Å, against 3.15 in the perfect film"}, "film's_change": {"furthest_move": "Ga by 0.34 Å"}, "atoms_within_3.5_Å_xyz": "Ga -0.72 0.38 1.40; Ga -0.42 1.17 -1.11; Ga 2.28 0.04 0.23; O -1.20 -0.59 -2.19; O 2.15 0.18 -1.57; In -0.76 -2.33 -1.17; O 1.94 1.20 1.59; O 0.04 -2.72 0.75; O 0.11 -0.51 2.86; O 0.54 2.86 -0.48; O -2.47 -0.11 1.71; O -2.28 1.63 -1.11; O -0.63 2.22 1.98; Ga 1.04 2.79 1.30; O 0.13 1.56 -2.93; O 1.14 -2.42 -1.99; O 2.80 -1.58 0.89", "trapped_electrons'_Kohn–Sham_level_eV": {"r²SCAN": -1.08, "HSE06": -1.72, "DD-PBE0": -2.66, "HISS": -2.33, "HSE06, relaxed": -1.75}, "formation_energy_eV": {"r²SCAN": 4.77, "HSE06": 4.59, "DD-PBE0": 4.68, "HISS": 5.09, "HSE06, relaxed": 4.59}}], "level_(+2/0)_from_the_conduction_edge_eV": {"r²SCAN": 0.63, "HSE06": 0.44, "DD-PBE0": 0.03, "HISS": 0.15, "HSE06, relaxed": 0.42}, "that_level_with_the_lower_forms_one_hop_away_eV": {"r²SCAN": 0.72, "HSE06": 0.5, "DD-PBE0": 0.07, "HISS": 0.15, "HSE06, relaxed": 0.47}, "stable_charge_at_the_conduction_edge,_before_any_hop": {"r²SCAN": "+2", "HSE06": "+2", "DD-PBE0": "+2", "HISS": "+2", "HSE06, relaxed": "+2"}, "those_methods_agree_on_it": true, "levels_with_every_charge_at_the_chosen_site_eV": {"(+2/0)": {"r²SCAN": 0.22, "HSE06": 0.0, "DD-PBE0": -0.44, "HISS": -0.4, "HSE06, relaxed": -0.03}, "(+2/+1)": {"r²SCAN": 0.74, "HSE06": 0.63, "DD-PBE0": 0.22, "HISS": 0.36, "HSE06, relaxed": 0.6}, "(+1/0)": {"r²SCAN": -0.31, "HSE06": -0.64, "DD-PBE0": -1.11, "HISS": -1.16, "HSE06, relaxed": -0.67}}, "correlation_energy_U_there,_the_second_electron's_level_less_the_first's_eV": {"r²SCAN": -1.05, "HSE06": -1.27, "DD-PBE0": -1.33, "HISS": -1.52, "HSE06, relaxed": -1.27}, "note_on_the_runs": "A run of rough relaxations has up to four, with the time of all and the steps of the longest.", "run_times": ["rough r²SCAN relaxations of a search, in our DFT code, 43 runs (179 to 180 atoms): 78 to 1,440 s each on 4 vCPUs (AMD EPYC, Intel Xeon).", "relaxations with a learned potential, and not DFT, 2 runs (179 atoms): 6 to 8 s each on one shared H100.", "r²SCAN relaxation and single point, in our DFT code, 5 runs (179 to 180 atoms): 217 to 291 s each on 8 vCPUs (AMD EPYC, Intel Xeon).", "single points in HSE06, DD-PBE0, HISS, with the search for lower states, in our DFT code, 2 runs (179 atoms): 39 to 49 s each on one H100.", "HSE06 relaxation and single point, in our DFT code, 3 runs (179 atoms): 409 to 1,142 s each on 16 vCPUs (AMD EPYC 9R45, Intel Xeon 6975P-C).", "single points in HSE06, DD-PBE0, HISS, with the search for lower states, in our DFT code, 3 runs (179 to 180 atoms): 802 to 2,525 s each on 16 vCPUs (AMD EPYC 9R45, Intel Xeon).", "HSE06 relaxation and single point, in our DFT code, 2 runs (179 to 180 atoms): 24 to 26 s each on one H100.", "the molecule O₂ in each method, in our DFT code (2 atoms): 44 s on one H200.", "r²SCAN force constants by finite differences, in our DFT code (180 atoms): 426 s on 8 vCPUs (Intel Xeon).", "single points in r²SCAN, HSE06, DD-PBE0, HISS, with the search for lower states, in our DFT code (180 atoms): 3,346 s on 32 vCPUs (AMD EPYC).", "single points in HSE06, with the search for lower states, in our DFT code (180 atoms): 42 s on one H100."]}